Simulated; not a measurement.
{"formula": "LaRh6Si4", "space_group": "P-6m2", "property": "orbital make-up of the electronic states", "method": {"name": "r²SCAN, with Löwdin's projections of the states", "program": "our DFT code", "known_error": "In our tests on 61 crystals, our DFT code and VASP agreed within 0.05 eV on a centre and 1 point on a share nine times in ten, but another choice of orbitals often changes a share by 10 to 60% of itself, and typically moves a centre by 0.1 eV, or by 0.3 for an early metal's d and 0.7 for a metal's p."}, "notes": ["Our DFT code projects the states on free atoms' orbitals, made orthogonal by Löwdin's method, and our own script averages over energy, so counts and shares are approximate.", "A shell's centre is the mean energy of the middle 80% of its filled states, over all its element's atoms, and its marks are the means around their 10% and 90% points. Its count includes its share of the bonds, so a formally empty shell has one too.", "Energies are from the Fermi level, and states are counted down to −12 eV, or −17 for La 5d and Si 3p. A shell may have gaps between its marks, so its centre is a mean and needn't be a level. Weight in a distant band can pull a mark far out, and the centre too.", "Densities of states are of both spins, and are converged to about 5%, except beside narrow peaks and in dips. Those at the Fermi level are averaged over about 0.1 eV, so beside a steep edge they take in its tail.", "The rest of the states lies in shells that aren't named, such as most elements' outer s, or in no orbital, as between the atoms. Most metals' empty p shells aren't projected on, so their neighbours' counts and shares take in part of that weight.", "The d shell of La is wide enough to take in part of the neighbours' states, so its weight in the filled states and at the Fermi level can be too high.", "The f shell of La is empty in the free atom, so its count is mixed in from other states, and its weight in the filled states and at the Fermi level depends much on the projection."], "structure": {"cell": {"a": 7.009, "c": 3.815}, "sites": [["La", "1a", 0, 0, 0], ["Rh", "3j", 0.5326, 0.4674, 0], ["Rh", "3k", 0.2008, 0.7992, 0.5], ["Si", "1c", "1/3", "2/3", 0], ["Si", "3k", 0.796, 0.204, 0.5]], "relaxed_in": "r²SCAN", "starting_structure": "a calculated one from the Open Quantum Materials Database"}, "values": {"filled_shells": {"La 5d": {"electrons_per_atom": 2.2, "centre_eV": -3.14, "lower_mark_eV": -7.6, "upper_mark_eV": -0.7}, "La 4f": {"electrons_per_atom": 0.2, "centre_eV": -2.09, "lower_mark_eV": -5.1, "upper_mark_eV": -0.6}, "Rh 4d": {"electrons_per_atom": 8.4, "centre_eV": -2.99, "lower_mark_eV": -5.5, "upper_mark_eV": -1.2}, "Si 3p": {"electrons_per_atom": 2.6, "centre_eV": -4.33, "lower_mark_eV": -7.3, "upper_mark_eV": -1.4}}, "states_at_the_fermi_level_per_eV_per_atom": 0.31, "mean_states_per_eV_per_atom_in_ranges_from_the_fermi_level": {"−1.5 to 0 eV": 0.65, "−0.3 to 0 eV": 0.34, "0 to 0.3 eV": 0.29, "0 to 1.5 eV": 0.36}, "shares_at_the_fermi_level_percent": {"Rh 4d": 61, "Si 3p": 16, "La 5d": 10, "La 4f": 1, "the rest": 12}, "states_at_the_fermi_level_per_eV_per_atom_of_its_element": {"La 5d": 0.34, "La 4f": 0.043, "Rh 4d": 0.35, "Si 3p": 0.14}}, "ground_state": {"method": "r²SCAN", "program": "our DFT code", "energy_above_hull_meV_per_atom": 0, "magnetic_order": "none"}, "notes_on_the_results": {"notes": ["Within 1.5 eV of the Fermi level the density of states, per eV and atom and averaged over about 0.1 eV, is highest (1.43) at the lower end of that range. Within 1.5 eV of the Fermi level it is lowest (0.24) at +1.45 eV."]}, "run_times": {"this_property": ["Our DFT code, r²SCAN single point with density of states (11 atoms, 324 k-points, 2,057-point k-mesh for the density of states): 28 s on 16 vCPUs (AMD EPYC)."]}}